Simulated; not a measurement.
{"formula": "Mg6RhIn2", "space_group": "P-62m", "property": "orbital make-up of the electronic states", "method": {"name": "r²SCAN, with Löwdin's projections of the states", "program": "our DFT code", "known_error": "In our tests on 61 crystals, our DFT code and VASP agreed within 0.05 eV on a centre and 1 point on a share nine times in ten, but another choice of orbitals often changes a share by 10 to 60% of itself, and typically moves a centre by 0.1 eV, or by 0.3 for an early metal's d and 0.7 for a metal's p."}, "notes": ["Our DFT code projects the states on free atoms' orbitals, made orthogonal by Löwdin's method, and our own script averages over energy, so counts and shares are approximate.", "A shell's centre is the mean energy of the middle 80% of its filled states, over all its element's atoms, and its marks are the means around their 10% and 90% points. Its count includes its share of the bonds, so a formally empty shell has one too.", "Energies are from the Fermi level, and states are counted down to −12 eV, or −17 for In 5s and In 5p. A shell may have gaps between its marks, so its centre is a mean and needn't be a level. Weight in a distant band can pull a mark far out, and the centre too.", "Densities of states are of both spins, and are converged to about 5%, except beside narrow peaks and in dips. Those at the Fermi level are averaged over about 0.1 eV, so beside a steep edge they take in its tail.", "These states are calculated without spin–orbit coupling, which would split In 5p."], "caution": "Some of these results are doubtful; see the notes after them.", "structure": {"cell": {"a": 8.137, "c": 3.243}, "sites": [["Mg", "3f", 0.3572, 0, 0], ["Mg", "3g", 0.7416, 0, 0.5], ["Rh", "1a", 0, 0, 0], ["In", "2d", "1/3", "2/3", 0.5]], "relaxed_in": "r²SCAN", "starting_structure": "a calculated one from the Alexandria database"}, "values": {"filled_shells": {"Rh 4d": {"electrons_per_atom": 9.0, "centre_eV": -2.13, "lower_mark_eV": -3.2, "upper_mark_eV": -1.2}, "In 5s": {"electrons_per_atom": 1.6, "centre_eV": -5.53, "lower_mark_eV": -8.0, "upper_mark_eV": -1.7}, "In 5p": {"electrons_per_atom": 3.3, "centre_eV": -2.58, "lower_mark_eV": -5.8, "upper_mark_eV": -0.5}}, "states_at_the_fermi_level_per_eV_per_atom": 0.29, "mean_states_per_eV_per_atom_in_ranges_from_the_fermi_level": {"−1.5 to 0 eV": 0.47, "−0.3 to 0 eV": 0.31, "0 to 0.3 eV": 0.28, "0 to 1.5 eV": 0.33}, "shares_at_the_fermi_level_percent": {"In 5p": 42, "Rh 4d": 9, "In 5s": 4, "the rest": 45}, "states_at_the_fermi_level_per_eV_per_atom_of_its_element": {"Rh 4d": 0.23, "In 5s": 0.055, "In 5p": 0.55}}, "ground_state": {"method": "r²SCAN", "program": "our DFT code", "energy_above_hull_meV_per_atom": 3, "magnetic_order": "none"}, "notes_on_the_results": {"notes": ["Within 1.5 eV of the Fermi level the density of states, per eV and atom and averaged over about 0.1 eV, is highest (0.89) at −1.35 eV. It stays above half of that from −2.78 to −1.12 eV, which reaches beyond those 1.5 eV. Within 1.5 eV of the Fermi level it is lowest (0.28) at +0.05 eV.", "The rest of the states lies in shells that aren't named, such as most elements' outer s, or in no orbital, as between the atoms. At the Fermi level it is so large that the named shells are a poor description. Most metals' empty p shells aren't projected on, so their neighbours' counts and shares take in part of that weight."]}, "run_times": {"this_property": ["Our DFT code, r²SCAN single point with density of states (9 atoms, 275 k-points, 2,000-point k-mesh for the density of states): 19 s on 16 vCPUs (AMD EPYC)."]}}